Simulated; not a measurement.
{"formula": "Ca2Al2Sn2O9", "space_group": "Pbcn", "property": "point defect", "of": {"defect": "Sm on Ca's site"}, "method": {"name": "HSE06 supercell at one k-point, with the atoms held where r²SCAN left them after a search in PBEsol, and corrected for its size, with the 4f electrons of Sm held in the core, as many as Sm³⁺ has", "program": "VASP 6.6.1, with our DFT code for the band gap and the permittivities, and pydefect 0.10.1 for the correction", "known_error": "This sort of defect wasn't checked systematically, but donors' levels deeper than 0.1 eV were 0.3 eV from measured ones on average, and anion vacancies' 0.5 eV; any level at which the 4f shell of Sm gains or loses an electron is missing, and so is any charge that needs one."}, "notes": ["Charges from +1 to −1 were calculated, in a supercell of 120 atoms whose images lie 10.5 Å apart. There, at one mean-value k-point, away from Γ, VASP relaxed eleven defect structures with PBEsol, and then, with r²SCAN, the best at each charge that the defect held. A relaxation stops, often at its first step in the second functional, once it is predicted to gain under 4 meV more in the first or 8 meV in the second, and that gain is counted. One that runs out of steps may have up to 50 meV left. The size correction (after Kumagai and Oba) uses a static permittivity of 9.0 to 9.9 by axis.", "VASP then ran HSE06 on three of the defect's structures and on the perfect cell, with the atoms held. Those are the states that were stable in r²SCAN or might become so, and the hybrid hasn't tested any other charge. The valence-band top is the perfect cell's highest level, moved by r²SCAN's step from its k-point to the true top, and the gap of 4.8 eV is HSE06's by our DFT code. These values leave out spin–orbit coupling, which hardly changes the ground state's gap.", "Only the nearest neighbours are listed, so longer bonds may be left out.", "The remaining notes are on the crystal's structure and ground state.", "The gap in r²SCAN is typically 20 to 30% too narrow, by our tests."], "caution": "Some of these results are doubtful; see the notes after them.", "values": {"host_band_gap_eV": 4.84, "stable_charges": [1, 0], "further_charges_may_be_stable": true, "transition_levels": [{"charges": "+1/0", "above_valence_band_eV": 4.78, "below_conduction_band_eV": 0.06, "kind": "shallow donor"}]}, "structure": {"cell": {"a": 8.995, "b": 5.5, "c": 14.914}, "sites": [["Ca", "8d", 0.0669, 0.1376, 0.1459], ["Al", "8d", 0.1568, 0.3093, 0.5286], ["Sn", "8d", 0.1554, 0.3661, 0.834], ["O", "4c", 0, 0.4732, 0.25], ["O", "8d", 0.0146, 0.2279, 0.9259], ["O", "8d", 0.1618, 0.3089, 0.4095], ["O", "8d", 0.1674, 0.0353, 0.7723], ["O", "8d", 0.2271, 0.4199, 0.0717]], "relaxed_in": "r²SCAN", "starting_structure": "a measured one from the Crystallography Open Database"}, "ground_state": {"method": "r²SCAN", "program": "our DFT code", "energy_above_hull_meV_per_atom": 0, "magnetic_order": "none"}, "notes_on_the_results": {"notes": ["As the Fermi level rises through the gap, the defect's charge goes from +1 to 0. (+1/0) is shallow: no deeper state of its electron was found, and a hydrogen-like model with a calculated band mass of 0.4 free-electron masses binds it by roughly 0.061 eV. No negative state was found to be stable in the gap (but no starting structure put a second electron into the first one's distortion).", "Counting from the valence-band top, the study from r²SCAN's energies, in the same gap, has (+1/0) at 4.58 eV. That study's energy at a charge of 0 isn't plain r²SCAN's, whose self-interaction tends to spread a carrier. The trapped electron's energy is taken from its orbital, as calculated in the same structure without that carrier. Not all of that study's levels are settled.", "At a charge of +1, it has 7 O at 2.29 to 2.57 Å, where Ca had 7 O at 2.30 to 2.61 Å.", "The 4f electrons of Sm are held in the core, so any band edge, level or trapping that they would bring is left out. At a charge of −1 the extra electrons spread widely from each of the search's usual starting structures that settled in PBEsol, whose conduction band lies too low. So four distorted starting structures were relaxed again at a k-point where that band lies 0.77 eV higher. The lowest structure that kept those electrons localised was relaxed in r²SCAN at the usual k-point, and kept them there too.", "A shallow level's depth isn't the hybrid's own, since the model takes its mass and permittivity from the study in r²SCAN. HSE06 often makes so wide a gap too narrow, by a few tenths of an eV or, in the widest, by over 2 eV, so levels may lie further from one edge or both than is given, and one just inside the true gap may be missed."]}, "run_times": {"this_property": ["Our DFT code, HSE06 single point with band energies (60 atoms, 8 k-points, bands at 1 k-point): 2.9 min on 32 vCPUs (Intel Xeon).", "Our DFT code, r²SCAN single point with band energies (60 atoms, 30 k-points, bands at 4 k-points): 17 s on 16 vCPUs (Intel Xeon).", "Our DFT code, r²SCAN DFPT Γ-point phonons, permittivity and Born charges with their ground state (60 atoms, 12 k-points, further k-points of its own for the field's response): 10 s on one H100 GPU.", "pydefect, finite-size charge corrections, 20 runs: 2 to 5 s each on 4 vCPUs (AMD EPYC), summing to 55 s.", "Its runs, timed or not, include those on the perfect crystal, and the semilocal search for the defect's structures."]}}